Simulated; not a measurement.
{"material": "amorphous SiO₂/largely crystalline HfO₂ with an oxide layer of 50% Al and 50% Ge", "family": "dipole layers between amorphous silica and largely crystalline hafnia", "design": {"dopant": "Ge", "codopant": "Al", "share": 50}, "added_cations_1e14_per_cm2": {"Al": 3.63, "Ge": 3.63}, "method": "Learned potentials made this structure. NEP89 quenched the two films, and PET-MAD relaxed them, and then, with every mass set to 25 u, melted the middle of the stack at 5000 K, held it at 3200 K for 4.5 ps, cooled it to 1400 K in 9 ps and then to 100 K, and relaxed it. r²SCAN at 500 eV (PAW, Γ point, dipole correction) then relaxed it for up to 12 steps, towards 0.12 eV/Å. Atoms tagged 0 stayed where the potentials put them, and those tagged 2 moved as one body. The undoped stacks' and crystalline oxides' values were calculated beforehand in the DFT code, with the same PAW files. A threshold shift is the vacuum step of a blank, which is the same stack with a layer of HfO₂, less this stack's.", "check_against_measurements": "This method missed its check: for six elements, differences between mean shifts were 0.32 V off, where 0.25 was allowed and predicting no change gives 0.44. That supports a large change's direction, and not its size. The other quantities are unchecked. Measured with Al alone, in other stacks: +40 mV for each 10¹⁴/cm² (Suarez-Segovia et al., IEEE Electron Device Letters), and +0.12 V for 0.56 nm of its oxide (Zheng et al., IEEE Transactions on Electron Devices, 2022). No measured shift was compared for Ge.", "limits": "There is no silicon channel, gate metal or fixed charge, and the layer was put at the interface by hand. The potentials have no explicit long-range electrostatics. PET-MAD's energies favour large dipoles more than r²SCAN's do, so it probably exaggerates differences between layers. The slab's free faces can set its gap. The melt's height is fixed by an assumed volume for each oxide, which the added thickness mostly repeats.", "note": "This is one small glass. Its step scatters from glass to glass by 0.6 to 1.2 V, depending on the layer, so only the mean of many is a prediction. A state's shares are as the DFT code divides it among the atoms, and another division would give other shares.", "zero_of_the_shifts": "The blank only adds HfO₂ to HfO₂, which should shift nothing, yet its vacuum step lies 0.26 ± 0.05 V from that of the stack with no layer, for an unknown cause. So the zero of these shifts is unsure by about that much, and those from the blank were mostly more negative than the measured ones.", "threshold_shift_of_all_cells_V": {"mean": 0.237, "standard_error": 0.084, "cells": 124, "mean_from_the_stack_with_no_layer": 0.502}, "r2SCAN": {"vacuum_step_hafnia_less_silica_eV": -1.096, "slab_gap_eV": 4.194, "highest_filled_state_shares": {"O": 0.94, "Si": 0.0, "Hf": 0.06, "Al": 0.0, "Ge": 0.0}, "lowest_empty_state_shares": {"O": 0.61, "Si": 0.04, "Hf": 0.15, "Al": 0.03, "Ge": 0.19}, "threshold_shift_V": -0.464, "largest_force_left_eV_per_angstrom": 0.087, "dopants": {"Al": {"effective_coordination_number": 4.1, "oxygen_bond_angstrom": 1.792, "share_of_its_oxygens_on_Si": 0.35, "share_of_its_oxygens_on_Hf": 0.59}, "Ge": {"effective_coordination_number": 3.9, "oxygen_bond_angstrom": 1.753, "share_of_its_oxygens_on_Si": 0.2, "share_of_its_oxygens_on_Hf": 0.67}}, "Si_O_Si_bridges": 44, "oxygens_on_one_Si": 9, "O_O_bonds": 0}, "structure_from_the_learned_potentials": {"cell_angstrom": [10.5, 10.5, 29.0], "elements": "O O Si O O O O Si Si O O Si O O O Si O O Si Si Si O O Si O O O Si O O Si Si O O O O O Si Si O O O Si Si O O Si O O Si O O O O O O O O O Si O Si Si O O O O Si Si O O Si O Hf O Hf O Hf Hf O O Hf Hf O O O O Hf O O O O O O O Hf O Hf O Hf O Hf O O Hf O O Hf O O O Hf O Hf O O O O O Hf O O O Hf O O O O Hf Hf O Hf Hf Hf O O O Hf O O O O O Hf O O Al O Ge O O O O Al O O O O O O O Ge Ge Al Al Ge", "tags": "0111010001010011100100100000110011000100101011101110101000011010111101111122111211212222112221121111121221112222222211111211121212211212222112221111111111111111111111", "positions_angstrom": [[2.293, 9.936, 7.331], [7.766, 0.399, 10.16], [3.434, 10.116, 14.675], [2.634, 6.01, 10.682], [10.026, 10.475, 7.536], [2.851, 6.873, 13.171], [7.614, 9.796, 6.227], [3.198, 8.731, 6.737], [0.568, 2.601, 8.804], [3.837, 1.791, 12.648], [9.346, 1.275, 5.439], [3.859, 0.372, 11.873], [1.461, 1.271, 8.812], [9.196, 4.045, 5.571], [9.25, 4.652, 11.825], [6.947, 5.814, 9.808], [0.497, 6.089, 12.283], [6.15, 9.936, 8.383], [1.002, 10.329, 8.23], [7.84, 3.707, 11.629], [3.392, 6.002, 7.613], [3.493, 7.612, 7.889], [6.32, 6.601, 11.151], [0.441, 7.893, 5.936], [5.853, 1.203, 6.421], [0.282, 7.858, 7.578], [1.754, 5.787, 7.679], [6.083, 5.442, 6.878], [8.464, 6.285, 9.885], [5.106, 0.296, 10.786], [0.398, 6.431, 8.388], [9.341, 2.633, 6.36], [7.08, 4.226, 10.272], [3.631, 3.607, 10.908], [2.081, 8.043, 5.664], [0.166, 2.857, 7.262], [4.703, 9.292, 6.255], [2.842, 4.564, 9.897], [6.062, 10.117, 6.766], [10.09, 9.16, 5.355], [7.133, 6.286, 13.836], [6.029, 2.026, 8.882], [7.203, 7.208, 12.399], [9.2, 10.286, 6.131], [0.876, 9.362, 9.496], [1.419, 3.836, 9.466], [1.079, 9.82, 11.018], [9.614, 5.577, 7.793], [10.208, 0.18, 11.372], [3.183, 3.253, 12.437], [9.754, 2.235, 9.686], [6.267, 6.156, 8.321], [6.466, 8.491, 13.114], [4.55, 5.86, 6.412], [2.42, 0.212, 11.15], [10.116, 6.56, 5.424], [7.469, 5.895, 6.105], [5.995, 3.833, 6.882], [8.076, 2.392, 7.34], [6.227, 0.544, 9.6], [3.86, 9.802, 13.11], [9.087, 5.544, 6.216], [9.079, 1.182, 10.73], [3.85, 4.76, 8.582], [1.361, 8.413, 11.757], [3.961, 4.211, 13.486], [8.776, 7.357, 12.058], [1.919, 6.888, 11.896], [6.465, 2.39, 7.364], [8.425, 2.214, 11.808], [0.285, 6.577, 9.974], [9.596, 6.265, 11.107], [9.843, 7.153, 19.523], [1.273, 0.574, 19.538], [4.645, 0.55, 21.636], [8.137, 1.812, 23.214], [2.264, 2.46, 16.636], [1.113, 6.144, 19.499], [5.685, 4.612, 14.222], [6.383, 2.963, 23.643], [2.914, 7.168, 19.701], [6.344, 8.517, 18.16], [9.883, 4.398, 22.112], [8.354, 2.017, 18.901], [4.644, 5.8, 21.63], [9.89, 0.522, 23.589], [1.134, 0.556, 21.631], [4.639, 7.06, 23.212], [2.372, 5.958, 15.838], [5.597, 1.634, 17.667], [9.893, 8.213, 23.641], [8.14, 8.528, 21.828], [4.642, 8.527, 21.823], [6.334, 7.159, 19.715], [9.798, 9.539, 16.036], [4.638, 1.812, 23.214], [6.41, 4.717, 20.012], [4.615, 5.957, 19.469], [3.174, 1.803, 19.385], [6.476, 3.257, 18.594], [4.695, 0.509, 15.213], [1.135, 1.813, 23.213], [7.522, 1.043, 15.594], [1.134, 3.28, 21.822], [1.136, 7.063, 23.208], [4.631, 7.268, 17.863], [4.619, 4.27, 18.2], [9.742, 3.307, 18.295], [6.394, 0.522, 23.586], [4.637, 3.274, 21.82], [2.887, 5.77, 23.574], [9.89, 9.65, 22.115], [8.133, 5.806, 21.631], [2.886, 4.393, 22.109], [8.135, 3.279, 21.824], [1.129, 5.803, 21.628], [10.094, 1.619, 16.739], [2.694, 4.693, 19.916], [4.954, 6.501, 14.942], [9.797, 8.094, 17.466], [2.898, 9.799, 19.953], [2.887, 8.21, 23.64], [9.917, 10.235, 19.92], [4.818, 0.672, 19.519], [9.862, 4.598, 19.928], [6.388, 5.77, 23.587], [4.699, 9.776, 18.041], [6.387, 8.212, 23.645], [3.025, 8.584, 18.171], [6.393, 9.646, 22.117], [8.145, 0.555, 21.633], [2.729, 3.365, 18.268], [8.104, 6.026, 19.474], [6.386, 4.397, 22.114], [8.069, 4.501, 17.994], [9.885, 2.964, 23.641], [2.887, 0.521, 23.582], [8.139, 7.06, 23.216], [2.886, 2.962, 23.639], [0.86, 4.752, 17.697], [10.0, 6.685, 16.138], [1.14, 8.53, 21.818], [9.884, 5.772, 23.584], [2.89, 9.646, 22.115], [2.023, 0.342, 14.878], [6.091, 2.081, 20.077], [3.249, 7.042, 14.828], [7.984, 7.286, 17.851], [8.808, 0.363, 16.549], [1.226, 7.608, 17.943], [6.832, 3.886, 12.845], [3.374, 8.68, 15.496], [1.585, 3.428, 12.554], [8.191, 0.371, 19.693], [6.582, 8.639, 16.066], [1.651, 10.314, 17.688], [6.58, 9.901, 19.919], [0.11, 4.435, 14.744], [8.121, 10.026, 17.983], [0.836, 2.448, 19.097], [5.896, 3.241, 15.601], [0.733, 5.48, 15.987], [5.858, 1.515, 15.939], [1.348, 1.004, 16.335], [0.299, 4.466, 13.027], [6.252, 7.712, 14.711]]}, "structure_after_r2SCAN": {"cell_angstrom": [10.5, 10.5, 29.0], "elements": "O O Si O O O O Si Si O O Si O O O Si O O Si Si Si O O Si O O O Si O O Si Si O O O O O Si Si O O O Si Si O O Si O O Si O O O O O O O O O Si O Si Si O O O O Si Si O O Si O Hf O Hf O Hf Hf O O Hf Hf O O O O Hf O O O O O O O Hf O Hf O Hf O Hf O O Hf O O Hf O O O Hf O Hf O O O O O Hf O O O Hf O O O O Hf Hf O Hf Hf Hf O O O Hf O O O O O Hf O O Al O Ge O O O O Al O O O O O O O Ge Ge Al Al Ge", "tags": "0111010001010011100100100000110011000100101011101110101000011010111101111122111211212222112221121111121221112222222211111211121212211212222112221111111111111111111111", "positions_angstrom": [[2.293, 9.936, 7.331], [7.771, 0.408, 10.145], [3.338, 10.197, 14.577], [2.633, 6.018, 10.644], [10.026, 10.475, 7.536], [2.883, 6.936, 13.084], [7.614, 9.796, 6.227], [3.198, 8.731, 6.737], [0.568, 2.601, 8.804], [3.835, 1.786, 12.6], [9.346, 1.275, 5.439], [3.862, 0.365, 11.833], [1.461, 1.271, 8.812], [9.196, 4.045, 5.571], [9.256, 4.648, 11.779], [6.961, 5.811, 9.788], [0.511, 6.069, 12.257], [6.15, 9.936, 8.383], [1.002, 10.329, 8.23], [7.835, 3.721, 11.602], [3.392, 6.002, 7.613], [3.493, 7.612, 7.889], [6.34, 6.622, 11.107], [0.441, 7.893, 5.936], [5.853, 1.203, 6.421], [0.282, 7.858, 7.578], [1.754, 5.787, 7.679], [6.083, 5.442, 6.878], [8.48, 6.27, 9.864], [5.111, 0.287, 10.762], [0.398, 6.431, 8.388], [9.341, 2.633, 6.36], [7.084, 4.222, 10.237], [3.631, 3.6, 10.873], [2.081, 8.043, 5.664], [0.166, 2.857, 7.262], [4.703, 9.292, 6.255], [2.835, 4.563, 9.882], [6.062, 10.117, 6.766], [10.09, 9.16, 5.355], [7.136, 6.39, 13.773], [6.029, 2.026, 8.882], [7.238, 7.269, 12.318], [9.2, 10.286, 6.131], [0.855, 9.368, 9.492], [1.408, 3.842, 9.459], [1.062, 9.828, 11.013], [9.614, 5.577, 7.793], [10.207, 0.208, 11.375], [3.187, 3.249, 12.399], [9.753, 2.248, 9.69], [6.267, 6.156, 8.321], [6.506, 8.584, 12.963], [4.55, 5.86, 6.412], [2.425, 0.19, 11.115], [10.116, 6.56, 5.424], [7.469, 5.895, 6.105], [5.995, 3.833, 6.882], [8.076, 2.392, 7.34], [6.233, 0.547, 9.591], [3.862, 9.791, 13.065], [9.087, 5.544, 6.216], [9.071, 1.195, 10.731], [3.85, 4.76, 8.582], [1.307, 8.413, 11.741], [3.968, 4.236, 13.416], [8.816, 7.388, 12.004], [1.906, 6.902, 11.85], [6.465, 2.39, 7.364], [8.404, 2.225, 11.803], [0.297, 6.588, 9.965], [9.608, 6.26, 11.085], [9.756, 7.304, 19.254], [1.189, 0.724, 19.295], [4.561, 0.718, 21.387], [8.053, 1.98, 22.966], [2.14, 2.614, 16.392], [1.036, 6.301, 19.264], [5.668, 4.726, 14.145], [6.299, 3.131, 23.395], [2.836, 7.319, 19.46], [6.273, 8.669, 17.958], [9.799, 4.566, 21.864], [8.267, 2.162, 18.663], [4.56, 5.968, 21.382], [9.806, 0.69, 23.34], [1.05, 0.724, 21.383], [4.555, 7.228, 22.963], [2.334, 6.0, 15.674], [5.559, 1.719, 17.474], [9.809, 8.381, 23.393], [8.056, 8.696, 21.58], [4.558, 8.695, 21.575], [6.264, 7.313, 19.488], [9.682, 9.637, 15.756], [4.554, 1.98, 22.966], [6.331, 4.872, 19.756], [4.534, 6.099, 19.219], [3.082, 1.939, 19.105], [6.392, 3.403, 18.349], [4.535, 0.651, 15.129], [1.051, 1.981, 22.965], [7.423, 1.122, 15.316], [1.05, 3.448, 21.574], [1.052, 7.231, 22.96], [4.562, 7.399, 17.627], [4.53, 4.406, 17.954], [9.652, 3.445, 18.05], [6.31, 0.69, 23.338], [4.553, 3.442, 21.571], [2.803, 5.938, 23.325], [9.806, 9.818, 21.867], [8.049, 5.974, 21.383], [2.802, 4.561, 21.861], [8.051, 3.447, 21.576], [1.045, 5.971, 21.38], [9.988, 1.735, 16.483], [2.612, 4.845, 19.663], [4.935, 6.639, 14.822], [9.721, 8.211, 17.199], [2.8, 9.952, 19.712], [2.803, 8.378, 23.391], [9.829, 10.386, 19.681], [4.736, 0.831, 19.289], [9.763, 4.748, 19.686], [6.304, 5.938, 23.339], [4.616, 9.9, 17.843], [6.303, 8.38, 23.397], [2.942, 8.727, 17.93], [6.309, 9.814, 21.869], [8.061, 0.723, 21.385], [2.636, 3.511, 18.02], [8.025, 6.166, 19.222], [6.302, 4.565, 21.866], [7.992, 4.64, 17.744], [9.801, 3.132, 23.393], [2.803, 0.689, 23.334], [8.055, 7.228, 22.967], [2.802, 3.13, 23.391], [0.771, 4.892, 17.502], [9.96, 6.809, 15.868], [1.056, 8.698, 21.569], [9.8, 5.94, 23.335], [2.806, 9.814, 21.866], [1.916, 0.419, 14.664], [5.993, 2.256, 19.845], [3.222, 7.136, 14.748], [7.896, 7.412, 17.579], [8.719, 0.47, 16.285], [1.151, 7.736, 17.692], [6.831, 3.958, 12.808], [3.241, 8.779, 15.442], [1.587, 3.403, 12.514], [8.118, 0.526, 19.45], [6.479, 8.856, 15.868], [1.54, 10.458, 17.444], [6.512, 10.067, 19.677], [0.039, 4.432, 14.658], [8.055, 10.169, 17.746], [0.736, 2.593, 18.866], [5.883, 3.357, 15.515], [0.673, 5.578, 15.801], [5.794, 1.605, 15.754], [1.243, 1.148, 16.099], [0.286, 4.434, 12.956], [6.237, 7.838, 14.564]]}, "run_times": ["melt and quench of 2 cells with the learned potential PET-MAD, 64 runs (166 atoms): 2,075 to 5,449 s each on 4 vCPUs (AMD EPYC, Intel Xeon).", "r²SCAN relaxation, 128 runs (166 atoms): 101 to 726 s each on 16 vCPUs (AMD EPYC, Intel Xeon).", "HSE06 single point, 4 runs (166 atoms): 355 to 490 s each on 16 vCPUs (AMD EPYC)."]}